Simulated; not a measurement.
{"material": "amorphous SiO₂/largely crystalline HfO₂ with an oxide layer of 50% Ba and 50% Y", "family": "dipole layers between amorphous silica and largely crystalline hafnia", "design": {"dopant": "Y", "codopant": "Ba", "share": 50}, "added_cations_1e14_per_cm2": {"Ba": 3.63, "Y": 3.63}, "method": "Learned potentials made this structure. NEP89 quenched the two films, and PET-MAD relaxed them, and then, with every mass set to 25 u, melted the middle of the stack at 5000 K, held it at 3200 K for 4.5 ps, cooled it to 1400 K in 9 ps and then to 100 K, and relaxed it. r²SCAN at 500 eV (PAW, Γ point, dipole correction) then relaxed it for up to 12 steps, towards 0.12 eV/Å. Atoms tagged 0 stayed where the potentials put them, and those tagged 2 moved as one body. The undoped stacks' and crystalline oxides' values were calculated beforehand in the DFT code, with the same PAW files. A threshold shift is the vacuum step of a blank, which is the same stack with a layer of HfO₂, less this stack's.", "check_against_measurements": "This method missed its check: for six elements, differences between mean shifts were 0.32 V off, where 0.25 was allowed and predicting no change gives 0.44. That supports a large change's direction, and not its size. The other quantities are unchecked. No measured shift was compared for Ba. Measured with Y alone, in other stacks: −0.14 V for 0.1 nm of its oxide, and −0.22 V for 0.7 nm (Zheng et al., IEEE Transactions on Electron Devices, 2022).", "limits": "There is no silicon channel, gate metal or fixed charge, and the layer was put at the interface by hand. The potentials have no explicit long-range electrostatics. PET-MAD's energies favour large dipoles more than r²SCAN's do, so it probably exaggerates differences between layers. The slab's free faces can set its gap. The melt's height is fixed by an assumed volume for each oxide, which the added thickness mostly repeats.", "note": "This is one small glass. Its step scatters from glass to glass by 0.6 to 1.2 V, depending on the layer, so only the mean of many is a prediction. A state's shares are as the DFT code divides it among the atoms, and another division would give other shares.", "zero_of_the_shifts": "The blank only adds HfO₂ to HfO₂, which should shift nothing, yet its vacuum step lies 0.26 ± 0.05 V from that of the stack with no layer, for an unknown cause. So the zero of these shifts is unsure by about that much, and those from the blank were mostly more negative than the measured ones.", "threshold_shift_of_all_cells_V": {"mean": -1.091, "standard_error": 0.063, "cells": 128, "mean_from_the_stack_with_no_layer": -0.827}, "r2SCAN": {"vacuum_step_hafnia_less_silica_eV": 0.075, "slab_gap_eV": 3.686, "highest_filled_state_shares": {"O": 0.94, "Si": 0.0, "Hf": 0.05, "Y": 0.0, "Ba": 0.0}, "lowest_empty_state_shares": {"O": 0.66, "Si": 0.16, "Hf": 0.04, "Y": 0.03, "Ba": 0.11}, "threshold_shift_V": -2.003, "largest_force_left_eV_per_angstrom": 0.495, "dopants": {"Ba": {"effective_coordination_number": 5.58, "oxygen_bond_angstrom": 2.698, "share_of_its_oxygens_on_Si": 0.65, "share_of_its_oxygens_on_Hf": 0.45}, "Y": {"effective_coordination_number": 5.33, "oxygen_bond_angstrom": 2.24, "share_of_its_oxygens_on_Si": 0.21, "share_of_its_oxygens_on_Hf": 0.84}}, "Si_O_Si_bridges": 41, "oxygens_on_one_Si": 15, "O_O_bonds": 0}, "structure_from_the_learned_potentials": {"cell_angstrom": [10.5, 10.5, 29.0], "elements": "O O O O Si O O Si Si Si O O Si O O O O Si Si O O O O O Si Si O Si O O O O O Si Si Si O Si Si Si Si O O O O O O Si O O O O O O O O O O Si Si Si O O Si O O Si O O O Si O O O O O Hf O O Hf O O O O Hf O O O O O O O Hf O Hf O Hf O O Hf O O Hf Hf Hf Hf O Hf Hf O O Hf O O Hf O O O O O O Hf Hf O Hf O O O O O Hf Hf Hf O O Hf O Hf O O Hf O O O O Y O O O O Ba Ba Ba O Y Y O O Y Ba O O", "tags": "101101000001100010010001011001010111111110001101100101011110111010010001211112222122122111112211122211121112211212122121211121121212222212211222111111111111111111", "positions_angstrom": [[4.836, 5.376, 9.74], [8.428, 9.501, 7.196], [1.196, 2.843, 9.384], [0.871, 6.572, 12.703], [6.46, 1.243, 5.719], [5.363, 6.116, 14.44], [7.334, 5.438, 5.436], [0.918, 10.482, 6.234], [5.293, 10.36, 7.964], [8.407, 6.592, 5.895], [3.147, 2.494, 5.802], [9.034, 5.865, 12.51], [4.657, 7.18, 13.443], [2.041, 4.934, 5.773], [6.105, 4.55, 7.686], [6.341, 0.931, 7.312], [5.259, 0.166, 9.576], [0.314, 2.493, 8.046], [7.405, 8.448, 7.891], [1.366, 10.272, 10.193], [0.814, 1.424, 6.956], [8.409, 8.034, 5.064], [5.873, 8.886, 7.503], [4.451, 6.422, 11.964], [0.693, 5.272, 6.64], [2.211, 7.021, 15.185], [2.971, 7.74, 16.437], [3.574, 0.929, 5.848], [9.287, 2.164, 8.44], [5.249, 2.772, 9.486], [3.861, 0.274, 7.323], [0.905, 8.056, 15.056], [2.281, 0.068, 5.336], [0.465, 9.52, 9.035], [8.718, 5.38, 16.642], [0.002, 5.495, 11.924], [2.885, 4.293, 11.004], [1.043, 6.617, 9.413], [9.031, 1.187, 9.715], [6.68, 2.621, 12.851], [0.902, 0.689, 11.489], [7.872, 6.982, 7.387], [10.147, 10.115, 5.285], [5.003, 0.852, 5.05], [3.142, 7.417, 13.919], [0.297, 8.02, 9.525], [0.218, 3.897, 7.305], [5.876, 1.525, 10.29], [2.053, 1.878, 11.579], [9.927, 5.966, 5.869], [1.153, 6.205, 7.868], [7.496, 4.465, 16.164], [7.592, 0.254, 5.059], [2.526, 6.682, 10.06], [3.555, 4.084, 7.813], [7.48, 1.275, 10.082], [10.124, 4.645, 16.808], [5.636, 1.52, 11.893], [1.609, 3.291, 10.914], [6.264, 4.364, 6.054], [3.62, 5.741, 10.789], [9.524, 10.228, 9.243], [0.032, 5.647, 10.247], [4.898, 4.13, 8.727], [9.956, 1.419, 11.041], [6.743, 2.852, 5.605], [3.355, 4.049, 6.188], [0.477, 3.91, 11.929], [0.94, 9.397, 7.438], [4.732, 4.597, 5.499], [8.635, 9.6, 5.587], [7.437, 8.296, 9.486], [4.486, 9.475, 22.135], [8.28, 9.355, 18.072], [0.707, 0.228, 12.996], [5.614, 0.874, 20.049], [5.541, 4.612, 15.643], [7.255, 0.728, 23.895], [1.957, 9.473, 21.929], [0.715, 2.475, 23.517], [7.255, 7.731, 23.906], [0.577, 7.49, 19.651], [7.254, 4.224, 23.901], [4.812, 4.229, 23.943], [1.479, 3.888, 16.585], [4.811, 7.723, 23.946], [4.49, 2.477, 22.13], [8.364, 6.116, 18.124], [8.2, 1.203, 19.441], [8.185, 4.153, 20.342], [3.199, 4.299, 20.311], [2.895, 9.562, 18.344], [5.96, 2.476, 23.524], [9.733, 9.474, 22.138], [4.178, 4.138, 18.421], [8.89, 6.74, 15.725], [6.742, 2.543, 19.824], [4.813, 0.727, 23.946], [7.206, 5.984, 21.946], [5.958, 9.475, 23.527], [0.335, 9.407, 18.01], [2.438, 5.347, 18.083], [4.218, 0.786, 18.358], [0.71, 5.976, 23.52], [1.447, 2.345, 19.787], [1.656, 9.401, 19.85], [2.962, 0.713, 20.222], [3.372, 7.725, 22.415], [5.954, 5.976, 23.527], [0.37, 0.568, 19.966], [9.354, 0.586, 16.127], [8.619, 7.727, 22.428], [2.836, 2.539, 18.307], [7.204, 9.477, 21.942], [7.115, 5.861, 19.851], [4.489, 5.977, 22.127], [10.067, 4.229, 23.948], [0.558, 4.146, 19.998], [2.008, 7.728, 23.893], [3.051, 7.693, 20.245], [9.735, 5.979, 22.134], [1.669, 5.718, 19.898], [9.672, 0.679, 18.144], [5.43, 9.629, 17.929], [3.375, 4.226, 22.412], [3.545, 0.584, 16.341], [5.905, 7.452, 19.66], [1.962, 2.478, 21.929], [8.456, 7.703, 20.263], [2.008, 4.222, 23.886], [9.822, 7.289, 14.015], [3.377, 0.726, 22.412], [8.623, 4.227, 22.427], [10.068, 0.727, 23.946], [9.737, 2.479, 22.134], [0.713, 9.473, 23.519], [3.762, 3.779, 16.179], [8.625, 0.726, 22.424], [2.008, 0.723, 23.883], [5.738, 3.144, 14.092], [9.442, 7.831, 18.552], [1.959, 5.982, 21.933], [10.066, 7.724, 23.95], [7.21, 2.481, 21.94], [0.382, 2.246, 17.948], [4.234, 7.654, 18.28], [5.538, 8.501, 13.331], [5.182, 5.657, 17.424], [5.507, 2.495, 18.091], [5.739, 4.406, 19.77], [7.067, 9.591, 15.675], [7.583, 5.625, 10.288], [7.231, 9.446, 11.781], [7.082, 3.686, 11.747], [1.921, 9.681, 16.414], [9.867, 1.505, 14.296], [7.822, 1.614, 13.444], [1.082, 2.618, 15.115], [6.758, 9.514, 19.69], [3.425, 1.928, 14.183], [8.784, 8.827, 13.668], [1.746, 5.507, 15.334]]}, "structure_after_r2SCAN": {"cell_angstrom": [10.5, 10.5, 29.0], "elements": "O O O O Si O O Si Si Si O O Si O O O O Si Si O O O O O Si Si O Si O O O O O Si Si Si O Si Si Si Si O O O O O O Si O O O O O O O O O O Si Si Si O O Si O O Si O O O Si O O O O O Hf O O Hf O O O O Hf O O O O O O O Hf O Hf O Hf O O Hf O O Hf Hf Hf Hf O Hf Hf O O Hf O O Hf O O O O O O Hf Hf O Hf O O O O O Hf Hf Hf O O Hf O Hf O O Hf O O O O Y O O O O Ba Ba Ba O Y Y O O Y Ba O O", "tags": "101101000001100010010001011001010111111110001101100101011110111010010001211112222122122111112211122211121112211212122121211121121212222212211222111111111111111111", "positions_angstrom": [[4.806, 5.386, 9.689], [8.428, 9.501, 7.196], [1.283, 2.768, 9.336], [0.554, 6.463, 12.466], [6.46, 1.243, 5.719], [5.328, 6.148, 14.423], [7.334, 5.438, 5.436], [0.918, 10.482, 6.234], [5.293, 10.36, 7.964], [8.407, 6.592, 5.895], [3.147, 2.494, 5.802], [8.886, 5.328, 12.417], [4.494, 7.044, 13.351], [2.041, 4.934, 5.773], [6.105, 4.55, 7.686], [6.341, 0.931, 7.312], [5.287, 0.188, 9.552], [0.314, 2.493, 8.046], [7.405, 8.448, 7.891], [1.381, 10.164, 10.2], [0.814, 1.424, 6.956], [8.409, 8.034, 5.064], [5.873, 8.886, 7.503], [4.628, 6.297, 11.863], [0.693, 5.272, 6.64], [1.986, 6.547, 14.842], [2.847, 7.276, 16.005], [3.574, 0.929, 5.848], [9.287, 2.164, 8.44], [5.117, 2.673, 9.314], [3.861, 0.274, 7.323], [0.728, 7.652, 14.757], [2.281, 0.068, 5.336], [0.491, 9.442, 9.033], [8.632, 4.731, 16.317], [-0.141, 5.244, 11.753], [3.01, 4.119, 11.017], [0.977, 6.508, 9.432], [9.045, 1.107, 9.665], [6.543, 2.422, 12.607], [0.846, 0.569, 11.475], [7.872, 6.982, 7.387], [10.147, 10.115, 5.285], [5.003, 0.852, 5.05], [2.907, 6.806, 13.524], [0.297, 7.943, 9.529], [0.218, 3.897, 7.305], [5.959, 1.627, 10.254], [2.051, 1.714, 11.567], [9.927, 5.966, 5.869], [1.153, 6.205, 7.868], [7.383, 4.079, 15.574], [7.592, 0.254, 5.059], [2.428, 6.49, 10.162], [3.555, 4.084, 7.813], [7.503, 1.057, 10.001], [9.909, 3.779, 16.26], [5.525, 1.28, 11.82], [1.715, 3.135, 10.872], [6.264, 4.364, 6.054], [3.628, 5.621, 10.804], [9.567, 10.166, 9.191], [-0.131, 5.496, 10.094], [4.898, 4.13, 8.727], [9.979, 1.381, 10.968], [6.743, 2.852, 5.605], [3.355, 4.049, 6.188], [0.554, 3.783, 11.805], [0.94, 9.397, 7.438], [4.732, 4.597, 5.499], [8.635, 9.6, 5.587], [7.438, 8.238, 9.478], [4.182, 8.796, 21.682], [8.02, 8.695, 17.592], [0.516, 0.057, 12.938], [5.39, 0.196, 19.646], [5.422, 4.41, 15.342], [6.951, 0.05, 23.442], [1.653, 8.794, 21.476], [0.411, 1.796, 23.065], [6.951, 7.052, 23.454], [0.305, 6.844, 19.104], [6.951, 3.545, 23.448], [4.508, 3.55, 23.491], [1.396, 3.354, 16.308], [4.507, 7.044, 23.493], [4.186, 1.798, 21.677], [8.214, 5.274, 17.825], [7.982, 0.467, 19.138], [7.913, 3.468, 19.875], [2.864, 3.557, 19.872], [2.636, 8.978, 17.958], [5.656, 1.797, 23.071], [9.429, 8.796, 21.685], [4.036, 3.525, 18.095], [9.036, 6.276, 15.78], [6.543, 1.885, 19.437], [4.509, 0.049, 23.493], [6.902, 5.305, 21.493], [5.654, 8.796, 23.074], [0.075, 8.784, 17.526], [2.462, 4.948, 17.73], [4.032, 0.143, 18.047], [0.406, 5.297, 23.067], [1.242, 1.736, 19.322], [1.331, 8.74, 19.404], [2.724, 0.153, 19.766], [3.068, 7.046, 21.962], [5.65, 5.297, 23.074], [0.143, -0.083, 19.56], [8.925, 0.186, 15.799], [8.315, 7.048, 21.976], [2.601, 2.047, 17.776], [6.901, 8.798, 21.489], [6.775, 5.205, 19.375], [4.185, 5.298, 21.674], [9.763, 3.55, 23.496], [0.331, 3.549, 19.232], [1.704, 7.05, 23.44], [2.735, 7.039, 19.816], [9.431, 5.3, 21.681], [1.434, 5.131, 19.454], [9.418, 0.003, 17.776], [5.171, 8.974, 17.587], [3.071, 3.548, 21.959], [3.508, -0.006, 15.968], [5.587, 6.825, 19.354], [1.658, 1.799, 21.476], [8.173, 7.018, 19.75], [1.704, 3.544, 23.433], [9.567, 6.874, 13.866], [3.073, 0.047, 21.96], [8.319, 3.549, 21.974], [9.764, 0.048, 23.494], [9.434, 1.8, 21.682], [0.409, 8.794, 23.066], [3.72, 3.438, 15.839], [8.321, 0.048, 21.971], [1.704, 0.044, 23.43], [5.596, 3.149, 13.691], [9.17, 7.143, 17.977], [1.655, 5.303, 21.48], [9.762, 7.045, 23.498], [6.906, 1.802, 21.487], [0.232, 1.462, 17.486], [3.96, 7.022, 17.933], [5.072, 8.53, 13.298], [5.298, 5.06, 17.311], [5.301, 1.864, 17.718], [5.44, 3.684, 19.555], [6.6, 9.255, 15.443], [7.465, 5.646, 10.228], [6.924, 9.35, 11.694], [6.78, 3.205, 11.2], [1.763, 9.24, 16.022], [9.687, 1.41, 14.273], [7.743, 1.556, 13.224], [1.2, 2.107, 14.836], [6.558, 8.817, 19.29], [3.5, 1.488, 13.958], [8.367, 8.251, 13.482], [1.472, 5.058, 15.073]]}, "run_times": ["melt and quench of 2 cells with the learned potential PET-MAD, 64 runs (162 atoms): 2,029 to 4,530 s each on 4 vCPUs (AMD EPYC, Intel Xeon).", "r²SCAN relaxation, 128 runs (162 atoms): 105 to 1,453 s each on 16 vCPUs (AMD EPYC, Intel Xeon).", "HSE06 single point, 4 runs (162 atoms): 361 to 460 s each on 16 vCPUs (AMD EPYC)."]}